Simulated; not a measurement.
{"formula": "K3AgPu2O9", "space_group": "P-3m1", "property": "Bader charges", "method": {"name": "r²SCAN+U (U = 1 eV on Pu), with Bader's analysis of the density", "program": "our DFT code", "known_error": "In our tests on over 100 crystals, our DFT code's and VASP's mean charges of an element differed by 0.01 e in the median, and by about 0.3 e at most, in perchlorates, where our DFT code's match a calculation with all the electrons."}, "notes": ["Sites are numbered by element in the order of the structure's list, and are given only where an element's atoms differ by 0.05 e or more.", "A Bader charge is not an oxidation state: in a salt it's usually smaller, and in an alloy it also counts how the atoms share the space.", "Our own script averages the atoms' charges, and gives any maximum of the density on a bond between two like atoms of a non-metal or metalloid to those atoms.", "The values leave out spin–orbit coupling.", "The remaining notes are on the crystal's structure and ground state.", "With spin–orbit coupling a gap in r²SCAN+U is usually too narrow, so it needn't be nearer the real one than the gap without.", "r²SCAN+U can choose the wrong magnetic order, or give one to a crystal that really has none."], "caution": "The crystal's structure or ground state is in some doubt; see the notes after the results.", "values": {"mean_charges_e": {"K": 0.87, "Ag": 0.93, "Pu": 2.7, "O": -0.99}, "charges_of_unlike_sites_e": {"O1": -1.05, "O2": -0.96}, "mean_basin_volumes_Å3": {"K": 18.2, "Ag": 15.9, "Pu": 13.2, "O": 14.5}}, "structure": {"cell": {"a": 5.969, "c": 7.382}, "sites": [["K", "1a", 0, 0, 0], ["K", "2d", "1/3", "2/3", 0.3498], ["Ag", "1b", 0, 0, 0.5], ["Pu", "2d", "1/3", "2/3", 0.8353], ["O", "3e", 0.5, 0, 0], ["O", "6i", 0.1798, 0.8202, 0.686]], "relaxed_in": "r²SCAN+U (U = 1 eV on Pu)", "starting_structure": "a calculated one from the Alexandria database"}, "ground_state": {"method": "r²SCAN+U", "program": "our DFT code", "energy_above_hull_meV_per_atom": 74, "magnetic_order": "antiferromagnetic"}, "notes_on_the_results": {"notes": ["The remaining notes are on the crystal's structure and ground state.", "The ground state's moments on plutonium are the spins alone, without the orbital moments that spin–orbit coupling brings. The real moments on plutonium, and their order, may be quite different, or they may vanish."]}, "run_times": {"this_property": ["Our DFT code, r²SCAN+U single point with Bader charges (15 atoms, 240 k-points, spin-polarised): 13 s on 16 vCPUs (AMD EPYC)."]}}